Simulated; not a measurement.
{"formula": "Ta6O13(TeO3)2", "space_group": "P6_3/m", "property": "point defect", "of": {"defect": "Fe on Ta's site"}, "method": {"name": "r²SCAN+rVV10 supercell at one k-point, searched from several starting structures in PBEsol, corrected for its size, and set against HSE06's band edges", "program": "VASP 6.6.1, with our DFT code for the band edges and the permittivity, and pydefect 0.10.1 for the correction", "known_error": "Twenty-nine levels of Ti to Cu, nearly all in tetrahedral semiconductors, were 0.2 eV from measured ones on average, but both in gaps of over 3.5 eV were 0.8 too high; formation energies were 0.5 eV off for Schottky and Frenkel pairs, nearly all in halides, and a like calculation of neutral oxygen vacancies was 0.8 eV off."}, "notes": ["Charges from +3 to −3 were calculated, in a supercell of 162 atoms whose images lie 10.8 Å apart. There, at one mean-value k-point, away from Γ, VASP relaxed 39 defect structures with PBEsol, and then, with r²SCAN+rVV10, the best at each charge that the defect held. A relaxation stops, often at its first step in the second functional, once it is predicted to gain under 4 meV more in the first or 8 meV in the second, and that gain is counted. One that runs out of steps may have up to 50 meV left. The size correction (after Kumagai and Oba) uses a static permittivity of 25 to 31 by axis.", "Only the nearest neighbours are listed, so longer bonds may be left out.", "The remaining notes are on the crystal's structure and ground state.", "In a wide-gap oxide of Ti, V, Nb, Ta, Mo or W, the gap in r²SCAN+rVV10 is typically 0 to 15% below the measured edge of absorption, by our tests."], "caution": "Some of these results are doubtful; see the notes after them.", "values": {"stable_charges": null, "transition_levels": null, "formation_energy_with_fermi_level_at_valence_band_top_eV": null, "formation_energy_with_fermi_level_in_mid_gap_eV": null}, "structure": {"cell": {"a": 6.228, "c": 20.575}, "sites": [["Ta", "12i", 0.0015, 0.3615, 0.1588], ["Te", "4f", "1/3", "2/3", 0.5123], ["O", "4f", "1/3", "2/3", 0.1384], ["O", "4f", "1/3", "2/3", 0.6672], ["O", "6h", 0.036, 0.415, 0.25], ["O", "12i", 0.0007, 0.7536, 0.1567], ["O", "12i", 0.057, 0.6324, 0.561]], "relaxed_in": "r²SCAN+rVV10", "starting_structure": "a guess, made by putting other elements into another crystal's structure, and relaxing or resizing it with learned potentials"}, "ground_state": {"method": "r²SCAN+rVV10", "program": "our DFT code", "energy_above_hull_meV_per_atom": 0, "magnetic_order": "none"}, "notes_on_the_results": {"notes": ["The band edges are HSE06's, by our DFT code, 4.3 eV apart. Aligned by the mean electrostatic potential, HSE06's valence-band top lies 0.56 eV below r²SCAN+rVV10's, and its conduction-band bottom 0.33 eV above r²SCAN+rVV10's, whose gap is 3.44 eV with the supercell's settings. These values leave out spin–orbit coupling, which narrows the ground state's gap by 0.05 eV. Unless it is said below, a deep level stays put while those edges move, so its depth changes by that edge's shift.", "The defect's levels aren't settled, since at a charge of +3 and −3 a run didn't finish or didn't settle.", "The study goes on without counting those runs of the defect, so none of the numbers below is settled. That leaves no calculated state at a charge of −3, though one there may be stable. It may lie far lower, so any formation energy below may be far too high, and any charge beyond those that were calculated is a guess. As the Fermi level rises through the gap, the defect's charge goes from +3 to +2, then 0, then −1, then −2. (+3/+2) lies 0.96 eV above the valence-band top and 3.37 eV below the conduction-band bottom. (+2/0) lies 1.09 eV above the valence-band top and 3.24 eV below the conduction-band bottom. It takes more than one electron at once (negative U), and there the charge +1 lies 0.43 eV higher. (0/−1) lies 1.37 eV above the valence-band top and 2.96 eV below the conduction-band bottom. (−1/−2) lies 1.82 eV above the valence-band top and 2.51 eV below the conduction-band bottom.", "At a charge of −2, with five unpaired electrons and 85% of the atoms' spin on one Fe, it has 6 O at 1.92 to 2.12 Å, where Ta had 6 O at 1.90 to 2.05 Å. At a charge of −1, with four unpaired electrons and 85% of the atoms' spin on one Fe, it has 5 O at 1.75 to 2.12 Å, where Ta had 6 O at 1.90 to 2.05 Å (of which 1 O is now 2.27 Å away), and lies 0.3 Å off the site. At a charge of 0, with three unpaired electrons and 80% of the atoms' spin on one Fe, it has 6 O at 1.74 to 2.12 Å, where Ta had 6 O at 1.90 to 2.05 Å, and lies 0.3 Å off the site. At a charge of +2, with three unpaired electrons and 80% of the atoms' spin on one Fe, it has 5 O at 1.71 to 2.00 Å, where Ta had 6 O at 1.90 to 2.05 Å (of which 1 O is now 2.36 Å away), and lies 0.3 Å off the site. At a charge of +3, with four unpaired electrons and 63% of the atoms' spin on one Fe, it has 5 O at 1.72 to 1.96 Å, where Ta had 6 O at 1.90 to 2.05 Å (of which 1 O is now 2.27 Å away), and lies 0.3 Å off the site.", "Formation energy, not settled: 1.52 eV with the Fermi level in mid-gap (−0.47 eV at the valence-band top and −2.81 eV at the conduction-band bottom), under the conditions of growth that favour the defect most, with chemical potentials, counted from the elements at 0 K, of −2.75 eV for Fe and −8.21 eV for Ta, in equilibrium with O₂ gas at 1000 K and 1 bar, solid Ta₂O₅ (structure by analogy) and solid Fe₂TeO₆ from the Materials Project. Where the energy is below zero, the defect would form until it had moved the Fermi level.", "At a charge of −1 the defect can capture an electron from the conduction-band bottom, which frees 2.51 eV. Its luminescence isn't settled, since its levels aren't, so these numbers are only for information. The atoms then move, by 6.4 amu^½ Å in mass-weighted distance, and give 1.00 eV to phonons, so the emission peaks at 1.51 eV. Of that relaxation, 0.19 eV is the correction for the cell's size, mostly for the ions' polarisation beyond it. The motion and its forces are only those within the cell. By the forces that set off that motion, the phonons' mean energy is 84 meV, and so the Huang–Rhys factor is 12. That makes the band 0.68 eV wide at half its height in the cold, and 0.71 eV at 300 K. The two states' parabolas cross 0.57 eV up, which is the classical barrier to capture without light. Any error in HSE06's gap passes into these energies.", "At a charge of +3, −1 and −3 at least one starting structure didn't settle, or rearranged the whole cell, and is left out. Where Fe has a partly filled d or f shell, its levels are less sure, since r²SCAN misplaces such a shell."]}, "run_times": {"this_property": ["Our DFT code, r²SCAN single point, 2 runs (54 atoms): 13 s (32 k-points) and 17 s (72 k-points) on 16 vCPUs.", "Our DFT code, r²SCAN single point with band energies, 4 runs (54 atoms): from 15 s (50 k-points, bands at 4 k-points) to 25 s (32 k-points, bands at 25 k-points) on 16 vCPUs (AMD EPYC), summing to 86 s.", "Our DFT code, HSE06 single point with band energies (54 atoms, 9 k-points, bands at 3 k-points): 2.7 min on 32 vCPUs (AMD EPYC).", "Our DFT code, r²SCAN DFPT Γ-point phonons, permittivity and Born charges with their ground state (54 atoms, 32 k-points, further k-points of its own for the field's response): 5.2 min on 16 vCPUs (AMD EPYC).", "pydefect, finite-size charge corrections, 41 runs: 2 to 5 s each on 4 vCPUs, summing to 2.0 min.", "Its runs, timed or not, include those on the perfect crystal, and any on an element, but not those behind its hull of competing phases."]}}